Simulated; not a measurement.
{"formula": "Mn6FeCo", "space_group": "P4/mmm", "property": "magnetocrystalline anisotropy and orbital moments", "method": {"name": "r²SCAN with spin–orbit coupling, in the projected form, by second variation, summed by tetrahedra, without the spins' canting", "program": "dft", "known_error": "On 20 ferromagnetic metals in our tests, given their measured structures and orders, it had the measured easy direction for 16 and the anisotropy constant within a factor of two for 10, but another order can reverse its sign. r²SCAN has no unique form for spins that can tilt. On 60 random magnets with small cells, in the DFT code but with smearing, older PAW data and coarser k-meshes, the spin–orbit part in its multicollinear form, which we trust less, differed from the projected form's by a median of 21%, and had the other sign for 6."}, "notes": ["The anisotropy field is 2K/M, the magnetic hardness is √(K/μ₀M²), and the bound on the energy product is for a coercivity as large as that field.", "The anisotropy is for 0 K, and includes the dipolar energy. We haven't tested the orbital moments against measurements.", "The remaining notes are on the crystal's structure and ground state.", "r²SCAN puts the magnetic metals Cr, Fe and Co too low in energy beside many of their compounds, so one that has been made can seem unstable, most of all where that element is among its competing phases.", "r²SCAN can give a metal moments that are too large, or that the real one lacks, and can choose the wrong order.", "r²SCAN's large moments on Mn made several metals' volumes over 5% too large in our tests."], "caution": "The crystal's structure or ground state is in some doubt; see the notes after the results.", "structure": {"cell": {"a": 5.597, "c": 3.252}, "sites": [["Mn", "2e", 0, 0.5, 0.5], ["Mn", "4j", 0.2491, 0.2491, 0], ["Fe", "1b", 0, 0, 0.5], ["Co", "1d", 0.5, 0.5, 0.5]], "relaxed_in": "r²SCAN", "starting_structure": "a calculated one from the Alexandria database"}, "values": {"anisotropy_constant_MJ_per_m3": 0.84, "anisotropy_energy_meV_per_magnetic_atom": 0.066, "easy_axis": "c", "direction_is_clear_of_the_k_point_error": true, "anisotropy_field_T": 2.1, "magnetic_hardness_parameter": 1.02, "bound_on_the_energy_product_kJ_per_m3": 201, "spin_magnetisation_T": 1.01, "orbital_moments_μB": {"spins along c": {"Mn1": 0.01, "Mn2": 0.011, "Fe": 0.022, "Co": 0.05}, "spins along a": {"Mn1": 0.008, "Mn2": 0.01, "Fe": 0.022, "Co": 0.05}}}, "ground_state": {"method": "r²SCAN", "program": "dft", "energy_above_hull_meV_per_atom": 59, "magnetic_order": "ferrimagnetic"}, "notes_on_the_results": {"notes": ["In the calculated order, spins are opposed in all of the Mn1–Mn2 pairs at 2.56 Å and in none of the Co–Mn2 pairs at 2.57 Å. An element's sites are numbered as they come in the structure. The real crystal's pattern can be another.", "Spin–orbit coupling is added to the collinear state by second variation. In r²SCAN the spin moments within atomic spheres are Mn1 −3.58, Mn2 3.32, Fe 1.48, Co 1.50 μB. The magnetic atoms are taken to be those of Mn1, Mn2, Fe and Co.", "The easy axis is c. Spins at right angles to it, along a, cost 0.066 meV per magnetic atom more, so K = 0.84 MJ/m³, to within about 0.04 from the k-points and how they are summed.", "In meV per magnetic atom, the energy along a less that along c is made of +0.080 from spin–orbit coupling in second variation with smearing, −0.006 from removing the smearing and −0.007 from the dipolar fields between the atoms (without a sample's shape). Half the change in each element's spin–orbit energy is Mn +0.040, Fe +0.020, Co +0.018. That splits what two elements cause together equally between them, and would add up to the first part if second order were exact.", "Orbital moments are means over a site's atoms, projected on orthogonalised (Löwdin) atomic orbitals, in second variation, and positive where parallel to the atom's spin.", "The dipolar part is summed over the spin density of the run without spin–orbit coupling. It leaves out each atom's field on itself, taking an atom to be all the points that lie nearest to it. With touching spheres as the atoms, it would be −0.008 meV per magnetic atom, in place of −0.007.", "In its projected form, r²SCAN sees the spin density only along the direction that is being tested, so a tilt of the spins away from that direction has no exchange field. Symmetry lets the spins cant when they lie along some of these directions. The projected form leaves out the energy of that canting, which can exceed the whole anisotropy, and reverse its sign.", "The moments in this calculation differ from the ground state's by up to 0.11 μB, so it may be in another electronic state, with another anisotropy.", "The finest k-mesh has 3,456 points. The directions' energies are summed on it by tetrahedra, which have no smearing but converge more slowly with the k-mesh. The density, the spin and orbital moments and the elements' shares have a Gaussian smearing of 0.1 eV. The PAW data and the cutoff, of 561 eV, are the defaults of the DFT code.", "The remaining notes are on the crystal's structure and ground state.", "The crystal's relaxation moved far from the starting structure.", "The crystal's relaxation began in space group Cmmm with 8 atoms in the primitive cell, and ended within 0.03 Å of the higher symmetry of space group P4/mmm."]}, "run_times": {"this_property": ["r²SCAN single point (8 atoms, 432 k-points, spin-polarised): 26 s on 4 vCPUs (Intel Xeon).", "NumPy and SciPy, dipolar sum over the spin density: 5 s on 4 vCPUs (Intel Xeon).", "r²SCAN single point with force-theorem magnetic anisotropy, continued from the converged state (8 atoms, 432 k-points, 3,456-point k-mesh for the non-self-consistent bands, spin-polarised): 3.3 min on 4 vCPUs (Intel Xeon).", "Together these used 15 vCPU-minutes."]}}